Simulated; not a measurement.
{"formula": "WPd2Pt3", "space_group": "P2/m", "property": "relaxed structure and formation energy", "method": {"name": "r²SCAN", "program": "our DFT code", "known_error": "On alloys and other crystals with few anions or none in our tests, it missed measured formation enthalpies by 0.05 eV per atom and volumes by 1.5% on average. Its competing phases and elements may have used any of our builds. Put on one zero, their energies agreed within 0.13 meV per atom in nine of ten, but about one magnetic run in fifty ended in another state."}, "notes": ["A learned potential took the relaxation's first steps, and DFT finished it. No distortion of lower symmetry was looked for, except any that an order of spins or orbitals brings, so the crystal may be unstable against one.", "The values with spin–orbit coupling rest on a further run, with no atom moved. All the others leave it out. In our tests on six compounds, our DFT code and VASP differed by 0.01 eV per atom on average in the coupling's effect on the formation energy.", "The hull is built from a list of measured and predicted phases of these elements, in the same method. Most of those were relaxed by a learned potential and then loosely by DFT, which in a few left the potential's cell as it was.", "In our tests the cohesive energies of 22 transition metals missed by 0.4 eV per atom on average, and a compound carries its elements' errors in proportion.", "The states at the Fermi level are averaged over about 0.1 eV.", "A label such as Pt1 counts that element's sites, in the structure's order.", "The formation energy is relative to bcc W, fcc Pd (ferromagnetic in r²SCAN, unlike the real metal; the moments lower that metal by about 10 meV per Pd atom) and fcc Pt.", "Our list of phases has no other structure of this formula, so none was compared."], "values": {"formation_energy_eV_per_atom": -0.175, "energy_above_hull_meV_per_atom": 46, "cohesive_energy_eV_per_atom": 5.71, "band_gap_eV": 0.0, "states_at_fermi_level_per_eV_per_atom": 0.75, "unenhanced_sommerfeld_coefficient_mJ_per_K2_per_mol_of_atoms": 1.76, "density_g_per_cm3": 17.96, "volume_Å3_per_atom": 15.13, "magnetic_order": "none", "formation_energy_with_spin_orbit_eV_per_atom": -0.163, "band_gap_with_spin_orbit_eV": 0.0, "states_at_fermi_level_with_spin_orbit_per_eV_per_atom": 0.74, "dimensions_of_bonding": 3, "is_polar": false, "nearest_neighbours_Å": {"W–Pt": 2.72, "Pt–Pt": 2.73, "W–Pd": 2.73}, "neighbours": {"W": "8 Pt (4 at 2.72 and 4 at 2.79 Å), 2 Pd at 2.73 Å and 2 W at 2.77 Å [cuboctahedron]", "Pd": "1 W at 2.73 Å, 8 Pt at 2.74 to 2.85 Å and 3 Pd (2 at 2.77 and 1 at 2.80 Å) [cuboctahedron]", "Pt1": "4 Pt (2 at 2.73 and 2 at 2.77 Å), 4 Pd at 2.77 Å and 4 W at 2.79 Å [cuboctahedron]", "Pt2": "2 W at 2.72 Å, 4 Pt (1 at 2.73, 2 at 2.77 and 1 at 2.79 Å) and 6 Pd (2 at 2.74, 2 at 2.84 and 2 at 2.85 Å) [cuboctahedron]"}, "lowest_mixture_of_other_formulas": [{"formula": "WPd4Pt4", "space_group": "I4/mmm", "share_of_atoms": 0.75, "formation_energy_eV_per_atom": -0.179, "structure_is_from": "Alexandria"}, {"formula": "WPt2", "space_group": "Immm", "share_of_atoms": 0.25, "formation_energy_eV_per_atom": -0.348, "structure_is_from": "the Materials Project"}], "energy_above_that_mixture_meV_per_atom": 46}, "structure": {"cell": {"a": 4.843, "b": 2.768, "c": 6.771, "beta": 91}, "sites": [["W", "1a", 0, 0, 0], ["Pd", "2m", 0.3305, 0, 0.3307], ["Pt", "1e", 0.5, 0.5, 0], ["Pt", "2n", 0.1577, 0.5, 0.6745]], "relaxed_in": "r²SCAN", "before_relaxation": {"source": "a calculated one from the Alexandria database", "space_group": "P2/m", "cell": {"a": 4.879, "b": 2.794, "c": 6.826, "beta": 91.03}, "sites": [["W", "1a", 0, 0, 0], ["Pd", "2m", 0.3306, 0, 0.3305], ["Pt", "1e", 0.5, 0.5, 0], ["Pt", "2n", 0.1583, 0.5, 0.6747]]}}, "notes_on_the_results": {"notes": ["No lower state came from starting with parallel or opposed spins."]}, "run_times": {"relaxation_and_ground_state": ["The learned potential PET-MAD, first guess at the structure, which DFT may not use (6 atoms): 12 s on 4 vCPUs (AMD EPYC).", "Our DFT code, r²SCAN single point, 16 runs (6 atoms): from 13 s (96 k-points, spin-polarised) to 37 s (360 k-points, spin-polarised, light settings) on 4 vCPUs (Intel Xeon), summing to 6.5 min.", "Our DFT code, r²SCAN single point, 5 runs (12 atoms, spin-polarised, light settings): from 7 s to 18 s (both of those: 180 k-points) on 16 vCPUs, summing to 58 s.", "Our DFT code, r²SCAN relaxation, 2 runs (6 atoms): 6 s (440 k-points, 5 steps) and 14 s (900 k-points, 4 steps) on 16 vCPUs.", "Our DFT code, r²SCAN single point with band energies (6 atoms, 448 k-points, bands at 622 k-points): 14 s on 16 vCPUs (Intel Xeon).", "Our DFT code, r²SCAN single point with density of states (6 atoms, 216 k-points, 1,728-point k-mesh for the density of states): 6 s on 16 vCPUs (AMD EPYC).", "Our DFT code, r²SCAN+SOC single point with density of states (6 atoms, 216 k-points, 1,728-point k-mesh for the density of states): 21 s on 16 vCPUs (AMD EPYC).", "Together these used 58 vCPU-minutes."]}}